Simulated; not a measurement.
{"formula": "C14H11ClN2O", "space_group": "P-1", "property": "electric field gradients and quadrupole couplings", "method": {"name": "r²SCAN+rVV10", "program": "dft", "known_error": "In our tests on 74 crystals, 83 quadrupole couplings of various elements lay typically 10% from the measured ones, and within 25% four times in five, though small ones can be far off."}, "notes": ["The gradients are for atoms at rest. Vzz is the tensor's principal value of largest size. A coupling is the size of eQVzz/h, for the isotope's tabulated quadrupole moment Q (Stone, IAEA, INDC(NDS)-0833, 2021). A site's number counts its element's sites in the structure's order.", "Our tests had no ²H, and no ¹⁴N in a molecule. Where water or a CH₃, NH₃ or NH₄ group turns, a measured coupling is an average, and can be far smaller.", "The remaining notes are on the crystal's structure and ground state.", "In a crystal of molecules, the gap in r²SCAN+rVV10 was typically 35 to 45% narrower than by G₀W₀ in our tests."], "caution": "Some of these results are doubtful; see the notes after them.", "structure": {"cell": {"a": 5.708, "b": 8.177, "c": 12.709, "alpha": 74.13, "beta": 88.62, "gamma": 85.6}, "sites": [["C", "2i", 0.0228, 0.4769, 0.3487], ["C", "2i", 0.0313, 0.3606, 0.6387], ["C", "2i", 0.1325, 0.598, 0.703], ["C", "2i", 0.2135, 0.9149, 0.871], ["C", "2i", 0.2415, 0.2713, 0.6798], ["C", "2i", 0.3051, 0.092, 0.6704], ["C", "2i", 0.308, 0.7882, 0.9602], ["C", "2i", 0.3188, 0.2262, 0.1312], ["C", "2i", 0.3447, 0.5094, 0.7428], ["C", "2i", 0.3556, 0.9649, 0.7805], ["C", "2i", 0.398, 0.3466, 0.7318], ["C", "2i", 0.4113, 0.102, 0.2209], ["C", "2i", 0.4507, 0.9213, 0.3823], ["C", "2i", 0.4622, 0.2811, 0.0399], ["H", "2i", -0.0062, 0.0096, 0.6432], ["H", "2i", 0.0358, 0.9704, 0.8738], ["H", "2i", 0.0895, 0.6953, 0.4036], ["H", "2i", 0.0897, 0.7249, 0.7116], ["H", "2i", 0.1885, 0.4089, 0.3793], ["H", "2i", 0.141, 0.2826, 0.1313], ["H", "2i", 0.2742, 0.8672, 0.5267], ["H", "2i", 0.3942, 0.3781, 0.969], ["H", "2i", 0.4678, 0.567, 0.783], ["H", "2i", 0.4379, 0.7226, 0.2357], ["H", "2i", 0.4539, 0.2404, 0.4732], ["O", "2i", 0.1467, 0.0384, 0.6045], ["N", "2i", 0.2959, 0.0289, 0.3202], ["N", "2i", 0.409, 0.828, 0.4834], ["Cl", "2i", 0.1305, 0.712, 0.0739]], "relaxed_in": "r²SCAN+rVV10", "starting_structure": "a measured one from the Crystallography Open Database"}, "values": {"sites": {"C1": {"Vzz_1e21_V_per_m2": 2.85, "asymmetry": 0.26}, "C2": {"Vzz_1e21_V_per_m2": 2.96, "asymmetry": 0.09}, "C3": {"Vzz_1e21_V_per_m2": 3.04, "asymmetry": 0.08}, "C4": {"Vzz_1e21_V_per_m2": 2.5, "asymmetry": 0.26}, "C5": {"Vzz_1e21_V_per_m2": 2.41, "asymmetry": 0.68}, "C6": {"Vzz_1e21_V_per_m2": 2.72, "asymmetry": 0.33}, "C7": {"Vzz_1e21_V_per_m2": -3.22, "asymmetry": 0.99}, "C8": {"Vzz_1e21_V_per_m2": 2.32, "asymmetry": 0.04}, "C9": {"Vzz_1e21_V_per_m2": 3.08, "asymmetry": 0.07}, "C10": {"Vzz_1e21_V_per_m2": 1.87, "asymmetry": 0.72}, "C11": {"Vzz_1e21_V_per_m2": 2.88, "asymmetry": 0.11}, "C12": {"Vzz_1e21_V_per_m2": -2.72, "asymmetry": 0.53}, "C13": {"Vzz_1e21_V_per_m2": 3.2, "asymmetry": 0.31}, "C14": {"Vzz_1e21_V_per_m2": 2.61, "asymmetry": 0.21}, "H1": {"Vzz_1e21_V_per_m2": 2.59, "asymmetry": 0.17, "isotope": "2H", "quadrupole_coupling_size_MHz": 0.179, "highest_NQR_line_MHz": 0.142}, "H2": {"Vzz_1e21_V_per_m2": 2.85, "asymmetry": 0.06, "isotope": "2H", "quadrupole_coupling_size_MHz": 0.197, "highest_NQR_line_MHz": 0.151}, "H3": {"Vzz_1e21_V_per_m2": 2.86, "asymmetry": 0.06, "isotope": "2H", "quadrupole_coupling_size_MHz": 0.198, "highest_NQR_line_MHz": 0.151}, "H4": {"Vzz_1e21_V_per_m2": 2.89, "asymmetry": 0.05, "isotope": "2H", "quadrupole_coupling_size_MHz": 0.2, "highest_NQR_line_MHz": 0.152}, "H5": {"Vzz_1e21_V_per_m2": 3.0, "asymmetry": 0.05, "isotope": "2H", "quadrupole_coupling_size_MHz": 0.207, "highest_NQR_line_MHz": 0.158}, "H6": {"Vzz_1e21_V_per_m2": 2.9, "asymmetry": 0.06, "isotope": "2H", "quadrupole_coupling_size_MHz": 0.2, "highest_NQR_line_MHz": 0.153}, "H7": {"Vzz_1e21_V_per_m2": 3.25, "asymmetry": 0.18, "isotope": "2H", "quadrupole_coupling_size_MHz": 0.225, "highest_NQR_line_MHz": 0.179}, "H8": {"Vzz_1e21_V_per_m2": 2.88, "asymmetry": 0.07, "isotope": "2H", "quadrupole_coupling_size_MHz": 0.199, "highest_NQR_line_MHz": 0.153}, "H9": {"Vzz_1e21_V_per_m2": 2.83, "asymmetry": 0.05, "isotope": "2H", "quadrupole_coupling_size_MHz": 0.196, "highest_NQR_line_MHz": 0.149}, "H10": {"Vzz_1e21_V_per_m2": 2.82, "asymmetry": 0.07, "isotope": "2H", "quadrupole_coupling_size_MHz": 0.195, "highest_NQR_line_MHz": 0.149}, "H11": {"Vzz_1e21_V_per_m2": 3.79, "asymmetry": 0.16, "isotope": "2H", "quadrupole_coupling_size_MHz": 0.262, "highest_NQR_line_MHz": 0.207}, "O": {"Vzz_1e21_V_per_m2": 16.7, "asymmetry": 0.91, "isotope": "17O", "quadrupole_coupling_size_MHz": 10.3, "highest_NQR_line_MHz": 2.77}, "N1": {"Vzz_1e21_V_per_m2": -5.55, "asymmetry": 0.79, "isotope": "14N", "quadrupole_coupling_size_MHz": 2.75, "highest_NQR_line_MHz": 2.6}, "N2": {"Vzz_1e21_V_per_m2": -7.28, "asymmetry": 0.23, "isotope": "14N", "quadrupole_coupling_size_MHz": 3.6, "highest_NQR_line_MHz": 2.91}, "Cl": {"Vzz_1e21_V_per_m2": 34.9, "asymmetry": 0.13, "Vzz_axis": "towards a neighbouring C", "isotope": "35Cl", "quadrupole_coupling_size_MHz": 68.9, "highest_NQR_line_MHz": 34.5}}}, "ground_state": {"method": "r²SCAN+rVV10", "program": "dft", "energy_above_hull_meV_per_atom": 247, "magnetic_order": "none"}, "notes_on_the_results": {"notes": ["By Löwdin's projections, Cl's p orbital along the axis of Vzz holds 1.28 electrons, and the two across it 1.94 each on average. These counts move charge from anions to cations, so they compare only between sites with like neighbours, and to about 0.03 electron. In our tests such counts followed large changes of a gradient, but not always those of about 10%.", "Where the asymmetry is near 1, Vzz's sign and axis say little."]}, "run_times": {"this_property": ["r²SCAN+rVV10 single point with electric field gradients (58 atoms, 80 k-points): 22 s on 16 vCPUs (AMD EPYC).", "r²SCAN+rVV10 single point (58 atoms, 80 k-points): 44 s on 16 vCPUs (AMD EPYC).", "Together these used 18 vCPU-minutes."]}}